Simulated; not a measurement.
{"series": "Ir on C's site in different crystals", "what_changes": "the host, in order of its band gap", "about": "These values are gathered from the members' own records, and the series may have further members that aren't given here. A pair of members is compared in the methods that have both. The methods disagree on it if two put it in opposite orders, each by more than any stated margin, and it's otherwise too close to tell if one is within that margin. Signs are counted likewise. A percentage is null where the mean size is within the margin. Agreement between methods doesn't show that they're right.", "quantities": [{"quantity": "the donor level, at which it stops being positive, in eV below the conduction-band bottom", "methods_and_checks": ["Each member is one guest atom in a supercell at one k-point, corrected for the cell's size, and usually by a larger cell in r²SCAN, which in narrow gaps has four. With VASP its structures were searched for in PBEsol and relaxed in r²SCAN, with rVV10 where that is named. The hybrids HSE06 and DD-RSH-CAM, in our DFT code, start mainly from those and from each other's, and r²SCAN's levels are set against HSE06's band edges, so the three aren't independent. Spin–orbit coupling is left out. Where an element has several sites, members may be on different ones. A value that isn't settled is left out, and the members' own records have further doubts. On 104 measured levels r²SCAN was 14% of the gap off on average, which passed our mark. It missed on 3d metals on a site and in Ge. On 105 measured levels HSE06 was 13% of the gap off on average, which passed our mark. It missed on 3d metals on a site, on interstitials and in Ge. On 98 measured levels DD-RSH-CAM was 16% of the gap off on average, which passed our mark. It missed on 3d metals on a site, on interstitials, in Ge, on single acceptors, on interstitial hydrogen and on 3d metals. The tests of the method as it's run here weren't blind: the calculation, and our rules for which values count, were refined after results on those cases had been seen, though nothing was fitted to them. In earlier blind tests against measurement, all three passed our mark on hydrogen and missed it on single donors, and r²SCAN passed it on 3d metals and missed it on single acceptors. A level in the gap is never negative, so the tally of signs says nothing here."], "members": [{"member": "SiC (F-43m)", "note": "A hydrogen-like model gives it in each method.", "r²SCAN": 0.04, "HSE06": 0.04, "DD-RSH-CAM": 0.04}, {"member": "SiC (P6_3mc)", "note": "It is (+1/−1) in DD-RSH-CAM. It isn't settled in r²SCAN.", "HSE06": 0.61, "DD-RSH-CAM": 0.65}, {"member": "C (Fd-3m)", "r²SCAN": 2.01, "HSE06": 2.11, "DD-RSH-CAM": 2.17}, {"member": "Si2CN4 (Aea2)", "r²SCAN": 4.08, "HSE06": 3.93, "DD-RSH-CAM": 4.81}], "agreement": {"margin": 0.05, "all methods": {"on_each_member's_sign": {"agree": 3, "disagree": 0, "too_close_to_tell": 1}, "on_each_pair's_order": {"agree": 6, "disagree": 0}}, "DD-RSH-CAM against HSE06": {"on_each_member's_sign": {"agree": 3, "disagree": 0, "too_close_to_tell": 1}, "on_each_pair's_order": {"agree": 6, "disagree": 0}, "mean_difference": 0.245, "mean_absolute_difference_as_percent_of_the_mean_size": 14.6, "mean_absolute_difference_in_changes_between_members_as_percent_of_their_mean_size": 20.2}, "r²SCAN against HSE06": {"on_each_member's_sign": {"agree": 2, "disagree": 0, "too_close_to_tell": 1}, "on_each_pair's_order": {"agree": 3, "disagree": 0}, "mean_difference": 0.0167, "mean_absolute_difference_as_percent_of_the_mean_size": 4.1, "mean_absolute_difference_in_changes_between_members_as_percent_of_their_mean_size": 6.4}}}, {"quantity": "the acceptor level, at which it turns negative, in eV above the valence-band top", "methods_and_checks": ["Each member is one guest atom in a supercell at one k-point, corrected for the cell's size, and usually by a larger cell in r²SCAN, which in narrow gaps has four. With VASP its structures were searched for in PBEsol and relaxed in r²SCAN, with rVV10 where that is named. The hybrids HSE06 and DD-RSH-CAM, in our DFT code, start mainly from those and from each other's, and r²SCAN's levels are set against HSE06's band edges, so the three aren't independent. Spin–orbit coupling is left out. Where an element has several sites, members may be on different ones. A value that isn't settled is left out, and the members' own records have further doubts. On 104 measured levels r²SCAN was 14% of the gap off on average, which passed our mark. It missed on 3d metals on a site and in Ge. On 105 measured levels HSE06 was 13% of the gap off on average, which passed our mark. It missed on 3d metals on a site, on interstitials and in Ge. On 98 measured levels DD-RSH-CAM was 16% of the gap off on average, which passed our mark. It missed on 3d metals on a site, on interstitials, in Ge, on single acceptors, on interstitial hydrogen and on 3d metals. The tests of the method as it's run here weren't blind: the calculation, and our rules for which values count, were refined after results on those cases had been seen, though nothing was fitted to them. In earlier blind tests against measurement, all three passed our mark on hydrogen and missed it on single donors, and r²SCAN passed it on 3d metals and missed it on single acceptors. A level in the gap is never negative, so the tally of signs says nothing here."], "members": [{"member": "SiC (F-43m)", "note": "None was found in each method."}, {"member": "SiC (P6_3mc)", "note": "It is (+1/−1) in DD-RSH-CAM. It isn't settled in r²SCAN.", "HSE06": 2.53, "DD-RSH-CAM": 2.69}, {"member": "C (Fd-3m)", "r²SCAN": 4.39, "HSE06": 4.28, "DD-RSH-CAM": 4.46}, {"member": "Si2CN4 (Aea2)", "r²SCAN": 2.56, "HSE06": 2.36, "DD-RSH-CAM": 3.56}], "agreement": {"margin": 0.05, "all methods": {"on_each_member's_sign": {"agree": 3, "disagree": 0}, "on_each_pair's_order": {"agree": 2, "disagree": 1}}, "DD-RSH-CAM against HSE06": {"on_each_member's_sign": {"agree": 3, "disagree": 0}, "on_each_pair's_order": {"agree": 2, "disagree": 1}, "mean_difference": 0.513, "mean_absolute_difference_as_percent_of_the_mean_size": 16.8, "mean_absolute_difference_in_changes_between_members_as_percent_of_their_mean_size": 54.2}, "r²SCAN against HSE06": {"on_each_member's_sign": {"agree": 2, "disagree": 0}, "on_each_pair's_order": {"agree": 1, "disagree": 0}, "mean_difference": 0.155, "mean_absolute_difference_as_percent_of_the_mean_size": 4.7, "mean_absolute_difference_in_changes_between_members_as_percent_of_their_mean_size": 4.7}}}, {"quantity": "formation energy from the elements at 0 K, with the Fermi level in mid-gap, in eV", "methods_and_checks": ["The guest comes from its element at 0 K, and any atom that it replaces returns to its own, so no compound limits their chemical potentials. The Fermi level is in the middle of HSE06's gap, and each method has its own lowest charge there. The elements have r²SCAN's structures and magnetic orders in each method, but for weak moments and moves worth under 0.05 eV, and any change that r²SCAN found in a larger supercell is added in each. Unless it's noted otherwise, the r²SCAN and rev-vdW-DF2 values are VASP's, shifted by our DFT code's difference from it on single points in r²SCAN. The HSE06 value comes from the same code and supercells as its levels, with no dispersion forces. The rev-vdW-DF2 value comes from single points in VASP on r²SCAN's structures and spins, at each charge within 0.5 eV of the lowest in r²SCAN. HSE06's and rev-vdW-DF2's formation energies haven't been checked against measurements."], "members": [{"member": "SiC (F-43m)", "note": "HSE06's value rests on elemental Ir, and a hybrid is poorly suited to a metal with partly filled d bands.", "r²SCAN": 3.26, "HSE06": 3.24, "rev-vdW-DF2": 3.41}, {"member": "SiC (P6_3mc)", "note": "HSE06's value rests on elemental Ir, and a hybrid is poorly suited to a metal with partly filled d bands.", "HSE06": 3.79}, {"member": "C (Fd-3m)", "note": "HSE06's value rests on elemental Ir, and a hybrid is poorly suited to a metal with partly filled d bands. The shift of VASP's values is 0.36 eV downwards.", "r²SCAN": 10.91, "HSE06": 10.85, "rev-vdW-DF2": 11.21}, {"member": "Si2CN4 (Aea2)", "note": "HSE06's value rests on elemental Ir, and a hybrid is poorly suited to a metal with partly filled d bands.", "r²SCAN": 4.86, "HSE06": 4.93, "rev-vdW-DF2": 4.43}], "agreement": {"margin": 0.1, "all methods": {"on_each_member's_sign": {"agree": 3, "disagree": 0}, "on_each_pair's_order": {"agree": 3, "disagree": 0}}, "r²SCAN against HSE06": {"on_each_member's_sign": {"agree": 3, "disagree": 0}, "on_each_pair's_order": {"agree": 3, "disagree": 0}, "mean_difference": 0.00333, "mean_absolute_difference_as_percent_of_the_mean_size": 0.8, "mean_absolute_difference_in_changes_between_members_as_percent_of_their_mean_size": 1.7}, "rev-vdW-DF2 against HSE06": {"on_each_member's_sign": {"agree": 3, "disagree": 0}, "on_each_pair's_order": {"agree": 3, "disagree": 0}, "mean_difference": 0.01, "mean_absolute_difference_as_percent_of_the_mean_size": 5.4, "mean_absolute_difference_in_changes_between_members_as_percent_of_their_mean_size": 11.3}}}]}